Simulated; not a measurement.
{"material": "GaSe-type InS on SnSe₂, antiparallel", "series": ["One layer on SnSe₂, antiparallel, on a common lattice: the upper layer changes", "GaSe-type InS on one layer, antiparallel, on a common lattice: the lower layer changes"], "method": "Plane-wave PAW DFT in VASP, with static nuclei and a dipole correction, for a free-standing stack. It's relaxed in r²SCAN+rVV10 at 380 eV and 12×12 k-points, and again in each of rev-vdW-DF2, optB86b-vdW and LDA, on that method's own lattice. The layers are strained to one lattice, at which their tensions cancel, so there is no moiré. HSE06-D3(BJ) gives single points on the r²SCAN+rVV10 structures, at 350 eV and 9×9 k-points. Levels are generalised Kohn–Sham ones, on the mesh and the lines of symmetry, or for HSE06 on its mesh and at the main method's edges and valleys. Spin–orbit coupling is left out unless it's named, and starts with spin were tried in r²SCAN+rVV10. Each layer's type of structure is assumed, and it may never have been made in that form. The whole upper layer is shifted along the cell's long diagonal, and at each shift only its mean place in the plane is held. Each stacking keeps its symmetry, which in the hollows is threefold. Barriers and stresses are read from a Fourier series through those energies and slopes. Real bilayers switch by moving their walls, so the barrier gives no coercive field. The FFT grids are set by hand, so that compared runs share them, and VASP warns wherever one is under its accurate size.", "definitions": "In the eclipsed stacking the facing anions lie over each other, and the hollow ones are a third and two thirds of the cell's long diagonal from it. A stacking's letters are its planes' sites from the bottom, with capitals for the anions and a space between layers. Two layers are parallel if the sites run the same way from the first plane of each to its second. The binding energy is against the layers alone on the same lattice, per area of one interface, and a spacing is between the facing planes of atoms. The potential's step is the electrostatic potential in the vacuum above less that below, and so is positive where the dipole points up. An electron's vacuum level is that much higher below than above. The polarisation is the dipole per area, which is ε₀ times the step. The moved electrons are those that cross the middle of a gap as the layers are put together.", "known_errors": ["Against measurements, r²SCAN+rVV10's mean absolute error, as a share of their mean, is 16% for the steps of BN's and four dichalcogenides' parallel stacks of 2 to 6 layers (chiefly Wang et al., arXiv:2108.07659, and Cao et al., arXiv:2407.20303; 14 values, mostly too low; 18% in changes between like cases, with 13 of 16 the right way; mark met); 2.8% for a BN bilayer's steps up to 1.7 GPa (arXiv:2609.30491; 5 values, mostly too high; 13% in changes between like cases, with 10 of 10 the right way; mark met); 6% for the splittings at K between the layers of WSe₂ (2 values; 36% in changes between like cases, with 1 of 1 the right way; mark met); 7% for bilayers' shear modes (10 values, mostly too low; 29% in changes between like cases, with 4 of 4 the right way; mark met); 6% for their breathing modes (7 values, mostly too low; 48% in changes between like cases, with 5 of 5 the right way; mark met); 51% for a shear wall's width in WS₂ (Weston et al., arXiv:1911.12664, who don't define it; 1 value, too high; mark missed); 0.3% for hexagonal layers' lattice constants, against their bulk crystals' (11 values, mostly too high; 2.2% in changes between like cases, with 53 of 53 the right way; mark met); 1.6% for the distances between layers' middles, against their bulk crystals' (13 values, mostly too high; 3.4% in changes between like cases, with 67 of 67 the right way; mark met). The marks are our own, and were set beforehand.", "Barriers and binding energies weren't checked against measurements. In an early sample of these bilayers, the bridge's energy differs from the RPA's by 6% (40 cases, and 30% at worst) in r²SCAN+rVV10, and by 77% (40 cases, mostly above, and 124% at worst) in HSE06-D3(BJ). Neither the RPA nor HSE06-D3(BJ) has its own spacings, on which that energy depends steeply.", "The LDA has no long-range dispersion. Its binding energies in an early sample of bilayers differ from r²SCAN+rVV10's by 34% (144 cases, mostly below, and 50% at worst).", "In an early sample, Quantum ESPRESSO differs from VASP by 7% (47 cases, mostly below, and at worst −9.9 against +1.9 mV) in the step, and 11% (56 cases, mostly below, and 18% at worst) in the bridge's energy. Each such percentage is the sum of the differences' sizes over the sum of the values'. A later case can differ by more than the sample's worst.", "A Janus layer's own step differs between the codes through Quantum ESPRESSO's potentials, which were made for PBE. In one MoSSe layer its step is 11% under VASP's with PseudoDojo's and 5% over with SG15's, while harder potentials move VASP's by under 2%.", "Band edges and gaps weren't checked against measurements. These methods' gaps, HSE06's included, are usually under a free layer's quasiparticle gap."], "layers_from_the_bottom": [{"layer": "SnSe₂", "structure": "octahedral (T)", "r²SCAN+rVV10": {"own_lattice_constant_A": 3.816, "strain_percent": 0.53, "size_of_its_own_step_V": 0.0}}, {"layer": "GaSe-type InS", "structure": "of GaSe's type", "r²SCAN+rVV10": {"own_lattice_constant_A": 3.856, "strain_percent": -0.52, "size_of_its_own_step_V": 0.0}}], "symmetry": "The two hollow stackings aren't related by symmetry, so they can differ in energy, and their dipoles needn't be opposite.", "lattice_constant_A": {"r²SCAN+rVV10": 3.836, "rev-vdW-DF2": 3.859, "optB86b-vdW": 3.849, "LDA": 3.788}, "binding_energy_in_the_lower_hollow_meV_per_A2": {"r²SCAN+rVV10": 15.29, "LDA": 10.44}, "stackings": {"first hollow": {"sites": "AbC AccA", "spacing_A": {"r²SCAN+rVV10": 3.112, "rev-vdW-DF2": 3.009, "optB86b-vdW": 3.012, "LDA": 2.875}, "potential's_step_mV": {"r²SCAN+rVV10": 4.1, "rev-vdW-DF2": 17.7, "optB86b-vdW": 12.3, "LDA": 25.8, "HSE06-D3(BJ)": 0.1}, "upward_force_left_on_the_upper_layer_eV_per_A_per_cell": {"HSE06-D3(BJ)": -0.091}, "electrons_moved_up_1e12_per_cm2": {"r²SCAN+rVV10": [-0.55]}, "shear_mode_of_rigid_layers_per_cm": {"r²SCAN+rVV10": 14.3, "rev-vdW-DF2": 14.4, "optB86b-vdW": 14.5, "LDA": 15.4}, "breathing_mode_of_rigid_layers_per_cm": {"r²SCAN+rVV10": 26.5, "rev-vdW-DF2": 27.0, "optB86b-vdW": 27.0, "LDA": 28.6}, "gap_eV": {"r²SCAN+rVV10": 1.126, "rev-vdW-DF2": 0.725, "rev-vdW-DF2 with spin–orbit coupling": 0.684, "optB86b-vdW": 0.739, "LDA": 0.714, "HSE06": 1.496}, "valence_and_conduction_edges_against_the_vacuum_above_eV": {"r²SCAN+rVV10": [-6.393, -5.267], "rev-vdW-DF2": [-6.199, -5.474], "rev-vdW-DF2 with spin–orbit coupling": [-6.144, -5.459], "optB86b-vdW": [-6.153, -5.414], "LDA": [-6.146, -5.432], "HSE06": [-6.597, -5.101]}, "their_places": {"r²SCAN+rVV10": ["0.25 of the way from Γ to M, with 100% and 0% on the layers from the bottom", "M, with 97% and 3% on the layers from the bottom"], "rev-vdW-DF2 with spin–orbit coupling": ["Γ, with 100% and 0% on the layers from the bottom", "M, with 96% and 4% on the layers from the bottom"], "HSE06": ["0.25 of the way from Γ to M, with 100% and 0% on the layers from the bottom", "M, with 97% and 3% on the layers from the bottom"]}}, "second hollow": {"sites": "AbC BaaB", "energy_over_the_first_hollow_meV_per_cell": {"r²SCAN+rVV10": 4.81, "optB86b-vdW": 3.52, "LDA": 6.2, "HSE06-D3(BJ)": 3.06}, "spacing_A": {"r²SCAN+rVV10": 3.102, "rev-vdW-DF2": 2.987, "optB86b-vdW": 2.996, "LDA": 2.836}, "potential's_step_mV": {"r²SCAN+rVV10": -22.0, "rev-vdW-DF2": -34.8, "optB86b-vdW": -36.9, "LDA": -42.9, "HSE06-D3(BJ)": -18.4}, "upward_force_left_on_the_upper_layer_eV_per_A_per_cell": {"HSE06-D3(BJ)": -0.086}, "electrons_moved_up_1e12_per_cm2": {"r²SCAN+rVV10": [0.54]}, "shear_mode_of_rigid_layers_per_cm": {"r²SCAN+rVV10": 14.1, "rev-vdW-DF2": 14.7, "optB86b-vdW": 14.7, "LDA": 16.1}, "breathing_mode_of_rigid_layers_per_cm": {"r²SCAN+rVV10": 25.5, "rev-vdW-DF2": 25.5, "optB86b-vdW": 25.5, "LDA": 26.7}, "gap_eV": {"r²SCAN+rVV10": 1.091, "rev-vdW-DF2": 0.685, "rev-vdW-DF2 with spin–orbit coupling": 0.646, "optB86b-vdW": 0.7, "LDA": 0.665, "HSE06": 1.466}, "valence_and_conduction_edges_against_the_vacuum_above_eV": {"r²SCAN+rVV10": [-6.419, -5.328], "rev-vdW-DF2": [-6.25, -5.565], "rev-vdW-DF2 with spin–orbit coupling": [-6.195, -5.549], "optB86b-vdW": [-6.2, -5.5], "LDA": [-6.214, -5.548], "HSE06": [-6.616, -5.149]}, "their_places": {"r²SCAN+rVV10": ["0.25 of the way from Γ to M, with 100% and 0% on the layers from the bottom", "M, with 98% and 2% on the layers from the bottom"], "rev-vdW-DF2 with spin–orbit coupling": ["Γ, with 100% and 0% on the layers from the bottom", "M, with 98% and 2% on the layers from the bottom"], "HSE06": ["0.25 of the way from Γ to M, with 100% and 0% on the layers from the bottom", "M, with 98% and 2% on the layers from the bottom"]}}, "bridge": {"sites": "midway between the hollows", "energy_over_the_first_hollow_meV_per_cell": {"r²SCAN+rVV10": 18.53, "LDA": 20.45, "HSE06-D3(BJ)": 26.16}, "spacing_A": {"r²SCAN+rVV10": 3.231, "LDA": 2.995}, "potential's_step_mV": {"r²SCAN+rVV10": -2.8, "LDA": 3.1, "HSE06-D3(BJ)": -2.7}, "upward_force_left_on_the_upper_layer_eV_per_A_per_cell": {"HSE06-D3(BJ)": -0.085}}, "eclipsed": {"sites": "AbC CbbC", "energy_over_the_first_hollow_meV_per_cell": {"r²SCAN+rVV10": 78.79, "optB86b-vdW": 83.02, "LDA": 73.89, "HSE06-D3(BJ)": 120.92}, "spacing_A": {"r²SCAN+rVV10": 3.811, "rev-vdW-DF2": 3.701, "optB86b-vdW": 3.692, "LDA": 3.627}, "potential's_step_mV": {"r²SCAN+rVV10": 13.9, "rev-vdW-DF2": 27.8, "optB86b-vdW": 25.2, "LDA": 25.6, "HSE06-D3(BJ)": 16.1}, "upward_force_left_on_the_upper_layer_eV_per_A_per_cell": {"HSE06-D3(BJ)": -0.072}}}, "sliding_between_the_hollows": {"change_in_the_step_from_the_first_to_the_second_mV": {"r²SCAN+rVV10": -26.2, "rev-vdW-DF2": -52.5, "optB86b-vdW": -49.2, "LDA": -68.7, "HSE06-D3(BJ)": -18.5}, "half_the_change_in_polarisation_pC_per_m": {"r²SCAN+rVV10": 0.116, "rev-vdW-DF2": 0.233, "optB86b-vdW": 0.218, "LDA": 0.304, "HSE06-D3(BJ)": 0.082}, "methods_agree_on_that_change's_sign": "yes", "methods_agree_on_the_lower_hollow": "yes", "barrier_from_the_lower_hollow_meV_per_cell": {"r²SCAN+rVV10": 18.71, "LDA": 20.97}, "barrier_from_the_lower_hollow_meV_per_A2": {"r²SCAN+rVV10": 1.469, "LDA": 1.688}, "barrier_from_the_higher_hollow_meV_per_cell": {"r²SCAN+rVV10": 13.9, "LDA": 14.77}, "largest_shear_stress_out_of_the_lower_hollow_MPa": {"r²SCAN+rVV10": 306.0, "optB86b-vdW": 306.0, "LDA": 341.0}}, "r²SCAN+rVV10_along_the_long_diagonal": {"shift_from_the_eclipsed_stacking_A": [0.0, 1.107, 2.215, 2.768, 3.322, 3.876, 4.429, 5.536], "energy_meV_per_cell": [78.79, 49.94, 0.0, 9.56, 18.53, 13.6, 4.81, 51.79], "spacing_A": [3.811, 3.502, 3.112, 3.174, 3.231, 3.181, 3.102, 3.515], "potential's_step_mV": [13.9, 8.4, 4.1, 4.1, -2.8, -13.3, -22.0, 3.6]}, "r²SCAN+rVV10_structure_in_the_first_hollow": {"cell_A": [[3.3219, -1.9179, 0.0], [3.3219, 1.9179, 0.0], [0.0, 0.0, 26.0]], "fractional_positions": {"Se": "0.0000 0.0000 0.2794; 0.6667 0.6667 0.4005", "Sn": "0.3333 0.3333 0.3400", "S": "0.0000 0.0000 0.5202; 0.0000 0.0000 0.7194", "In": "0.6667 0.6667 0.5661; 0.6667 0.6667 0.6734"}}, "run_times": ["r²SCAN+rVV10 relaxation in VASP, 15 runs (3 to 7 atoms): 54 to 559 s each on 8 vCPUs (AMD EPYC, Intel Xeon).", "r²SCAN+rVV10 relaxation in VASP, 5 runs (7 atoms): 477 to 904 s each on 16 vCPUs (AMD EPYC).", "r²SCAN+rVV10 single point and bands in VASP, 2 runs (7 atoms): 299 to 347 s each on 16 vCPUs (AMD EPYC).", "r²SCAN+rVV10 single points in VASP, 2 runs (7 atoms): 660 to 1,027 s each on 8 vCPUs (AMD EPYC, Intel Xeon).", "rev-vdW-DF2 relaxation in VASP, 18 runs (3 to 7 atoms): 27 to 444 s each on 8 vCPUs (AMD EPYC, Intel Xeon).", "rev-vdW-DF2 single point and bands in VASP, 2 runs (7 atoms): 201 to 312 s each on 8 vCPUs (AMD EPYC, Intel Xeon).", "rev-vdW-DF2 single point and bands with spin–orbit coupling in VASP, 2 runs (7 atoms): 466 to 596 s each on 16 vCPUs (AMD EPYC, Intel Xeon).", "rev-vdW-DF2 single points in VASP, 2 runs (7 atoms): 411 to 653 s each on 8 vCPUs (AMD EPYC, Intel Xeon).", "optB86b-vdW relaxation in VASP, 18 runs (3 to 7 atoms): 33 to 468 s each on 8 vCPUs (AMD EPYC, Intel Xeon).", "optB86b-vdW single point and bands in VASP, 2 runs (7 atoms): 158 to 173 s each on 8 vCPUs (AMD EPYC).", "optB86b-vdW single points in VASP, 2 runs (7 atoms): 189 to 245 s each on 8 vCPUs (AMD EPYC, Intel Xeon).", "LDA relaxation in VASP, 18 runs (3 to 7 atoms): 19 to 1,060 s each on 8 vCPUs (AMD EPYC).", "LDA single point and bands in VASP, 2 runs (7 atoms): 112 to 209 s each on 8 vCPUs (AMD EPYC).", "LDA single points in VASP, 2 runs (7 atoms): 309 to 319 s each on 8 vCPUs (AMD EPYC).", "HSE06-D3(BJ) single point in VASP, 4 runs (7 atoms): 988 to 1,896 s each on 32 vCPUs (AMD EPYC, Intel Xeon).", "r²SCAN+rVV10 single points with spin in VASP, 2 runs (7 atoms): 392 to 793 s each on 8 vCPUs (AMD EPYC).", "r²SCAN+rVV10 single points of the layers, together and alone, in VASP, 2 runs (7 atoms): 187 to 303 s each on 8 vCPUs (AMD EPYC).", "r²SCAN+rVV10 relaxation in VASP (7 atoms): 549 s on 32 vCPUs (AMD EPYC)."]}